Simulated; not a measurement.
{"formula": "V4MnRu3", "space_group": "P4/mmm", "property": "magnetocrystalline anisotropy and orbital moments", "method": {"name": "r²SCAN with spin–orbit coupling, in the projected form, by second variation, summed by tetrahedra", "program": "dft", "known_error": "On 20 ferromagnetic metals in our tests, given their measured structures and orders, it had the measured easy direction for 16 and the anisotropy constant within a factor of two for 10, but another order can reverse its sign. r²SCAN has no unique form for spins that can tilt. On 60 random magnets with small cells, in the DFT code but with smearing, older PAW data and coarser k-meshes, the spin–orbit part in its multicollinear form, which we trust less, differed from the projected form's by a median of 21%, and had the other sign for 6. In the projected form, second variation came within 10% of self-consistent runs for 56 of the 58 of those that had both."}, "notes": ["The anisotropy is for 0 K, and includes the dipolar energy. We haven't tested the orbital moments against measurements.", "The remaining notes are on the crystal's structure and ground state.", "r²SCAN can give a metal moments that are too large, or that the real one lacks, and can choose the wrong order."], "structure": {"cell": {"a": 2.988, "c": 11.95}, "sites": [["V", "2g", 0, 0, 0.1208], ["V", "2g", 0, 0, 0.3742], ["Mn", "1c", 0.5, 0.5, 0], ["Ru", "1d", 0.5, 0.5, 0.5], ["Ru", "2h", 0.5, 0.5, 0.2496]], "relaxed_in": "r²SCAN", "starting_structure": "a calculated one from the Alexandria database"}, "values": {"anisotropy_constant_MJ_per_m3": -0.11, "anisotropy_energy_meV_per_magnetic_atom": -0.014, "easy_plane_at_right_angles_to": "c", "direction_is_clear_of_the_k_point_error": true, "field_that_turns_it_out_of_the_plane_T": 1.3, "spin_magnetisation_T": 0.21, "orbital_moments_μB": {"spins along c": {"V1": -0.01, "V2": -0.008, "Mn": 0.013, "Ru1": 0.015, "Ru2": 0.023}, "spins along a": {"V1": -0.016, "V2": -0.007, "Mn": 0.013, "Ru1": 0.016, "Ru2": 0.022}}}, "ground_state": {"method": "r²SCAN", "program": "dft", "energy_above_hull_meV_per_atom": 53, "magnetic_order": "ferrimagnetic"}, "notes_on_the_results": {"notes": ["In the calculated order, spins are opposed in all of the Mn–V1 pairs at 2.56 Å and in none of the V1–V1 pairs at 2.89 Å. An element's sites are numbered as they come in the structure. The real crystal's pattern can be another.", "Spin–orbit coupling is added to the collinear state by second variation. In r²SCAN the spin moments within atomic spheres are V1 1.44, V2 0.87, Mn −2.56, Ru1 −0.22, Ru2 −0.30 μB. The magnetic atoms are taken to be those of V1, V2 and Mn.", "The spins lie in the plane at right angles to c. Along c they cost 0.0144 meV per magnetic atom more, so K = −0.108 MJ/m³, to within about 0.046 from the k-points and how they are summed.", "In meV per magnetic atom, the energy along a less that along c is made of −0.0068 from spin–orbit coupling in second variation with smearing, −0.0027 from removing the smearing and −0.0049 from the dipolar fields between the atoms (without a sample's shape). Half the change in each element's spin–orbit energy is V −0.0064, Mn −0.0124, Ru +0.0127. That splits what two elements cause together equally between them, and would add up to the first part if second order were exact.", "Orbital moments are means over a site's atoms, projected on orthogonalised (Löwdin) atomic orbitals, in second variation, and positive where parallel to the atom's spin.", "As a magnet it has no easy axis, and so no magnetic hardness.", "The dipolar part is summed over the spin density of the run without spin–orbit coupling. It leaves out each atom's field on itself, taking an atom to be all the points that lie nearest to it. With touching spheres as the atoms, it would be −0.0046 meV per magnetic atom, in place of −0.0049.", "In its projected form, r²SCAN sees the spin density only along the direction that is being tested, so a tilt of the spins away from that direction has no exchange field.", "The finest k-mesh has 3,200 points. The directions' energies are summed on it by tetrahedra, which have no smearing but converge more slowly with the k-mesh. The density, the spin and orbital moments and the elements' shares have a Gaussian smearing of 0.1 eV. The PAW data and the cutoff, of 528 eV, are the defaults of the DFT code."]}, "run_times": {"this_property": ["r²SCAN single point (8 atoms, 400 k-points, spin-polarised): 24 s on 4 vCPUs (Intel Xeon).", "NumPy and SciPy, dipolar sum over the spin density: 4 s on 4 vCPUs (Intel Xeon).", "r²SCAN single point with force-theorem magnetic anisotropy, continued from the converged state (8 atoms, 400 k-points, 3,200-point k-mesh for the non-self-consistent bands, spin-polarised): 2.6 min on 4 vCPUs (Intel Xeon).", "Together these used 12 vCPU-minutes."]}}